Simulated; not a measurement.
{"formula": "Sr2ScO3F", "space_group": "P4/nmm", "property": "relaxed structure and formation energy", "method": {"name": "r²SCAN", "program": "dft", "known_error": "On oxides and halides in our tests, it missed measured formation enthalpies by 0.07 eV per atom and volumes by 1% on average. Its competing phases and elements may have used any of our builds. Put on one zero, their energies agreed within 0.13 meV per atom in nine of ten, but about one magnetic run in fifty ended in another state."}, "notes": ["A learned potential took the relaxation's first steps, and DFT finished it. No distortion of lower symmetry was looked for, except any that an order of spins or orbitals brings, so the crystal may be unstable against one.", "The hull is built from a list of measured and predicted phases of these elements, in the same method. Most of those were relaxed by a learned potential and then loosely by DFT, which in a few left the potential's cell as it was.", "In our tests the cohesive energies of 22 transition metals missed by 0.4 eV per atom on average, and a compound carries its elements' errors in proportion.", "A label such as Sr1 counts that element's sites, in the structure's order.", "Our list of phases has no other structure of this formula, so none was compared.", "The gap in r²SCAN is typically 20 to 30% too narrow, by our tests."], "values": {"formation_energy_eV_per_atom": -3.564, "energy_above_hull_meV_per_atom": 18, "cohesive_energy_eV_per_atom": 6.0, "band_gap_eV": 4.29, "gap_is_direct": false, "least_direct_gap_eV": 4.53, "density_g_per_cm3": 4.53, "volume_Å3_per_atom": 15.04, "magnetic_order": "none", "dimensions_of_bonding": 3, "is_polar": false, "nearest_neighbours_Å": {"Sc–O": 1.99, "Sr–O": 2.4, "Sr–F": 2.46}, "neighbours": {"Sr1": "9 O (1 at 2.40, 4 at 2.86 and 4 at 2.87 Å)", "Sr2": "5 F (1 at 2.46 and 4 at 2.94 Å) and 4 O at 2.52 Å", "Sc": "5 O (1 at 1.99 and 4 at 2.05 Å) and 1 F at 2.49 Å [ScO₅F octahedron, uneven bonds, angles 81 to 99°]", "O1": "1 Sc at 1.99 Å and 5 Sr (1 at 2.40 and 4 at 2.87 Å)", "O2": "2 Sc at 2.05 Å (163° apart) and 4 Sr (2 at 2.52 and 2 at 2.86 Å)", "F": "5 Sr (1 at 2.46 and 4 at 2.94 Å) and 1 Sc at 2.49 Å"}, "shortest_distances_of_other_pairs_Å": {"Sr–Sc": 3.34, "Sr–Sr": 3.53}, "lowest_mixture_of_other_formulas": [{"formula": "SrSc2O4", "space_group": "Pnma", "share_of_atoms": 0.5, "formation_energy_eV_per_atom": -3.647, "structure_is_from": "the Materials Project"}, {"formula": "SrO", "space_group": "Fm-3m", "share_of_atoms": 0.286, "formation_energy_eV_per_atom": -2.976, "structure_is_from": "the Materials Project"}, {"formula": "SrF2", "space_group": "Fm-3m", "share_of_atoms": 0.214, "formation_energy_eV_per_atom": -4.24, "structure_is_from": "the Materials Project"}], "energy_above_that_mixture_meV_per_atom": 18}, "measured": ["Measured on Sr2ScO3F (K2MgF4-type layered perovskite, I4/mmm): band gap 5.38 eV (powder, diffuse reflectance spectroscopy)."], "structure": {"origin_choice": 2, "cell": {"a": 4.044, "c": 12.876}, "sites": [["Sr", "2c", 0.25, 0.25, 0.104], ["Sr", "2c", 0.25, 0.25, 0.378], ["Sc", "2c", 0.25, 0.25, 0.7626], ["O", "2c", 0.25, 0.25, 0.9175], ["O", "4f", 0.75, 0.25, 0.2613], ["F", "2c", 0.25, 0.25, 0.5691]], "relaxed_in": "r²SCAN", "before_relaxation": {"source": "a calculated one, made by putting other elements into a structure from the Materials Project or the Crystallography Open Database and relaxing it with the learned potential PET-OMat", "space_group": "P4/nmm", "origin_choice": 2, "cell": {"a": 4.081, "c": 13.023}, "sites": [["Sr", "2c", 0.25, 0.25, 0.1033], ["Sr", "2c", 0.25, 0.25, 0.3775], ["Sc", "2c", 0.25, 0.25, 0.7637], ["O", "2c", 0.25, 0.25, 0.918], ["O", "4f", 0.75, 0.25, 0.2605], ["F", "2c", 0.25, 0.25, 0.5678]]}}, "notes_on_the_results": {"notes": ["Through its 9 O, Sr1 shares faces with 5 Sr and 4 Sc, edges with 4 Sr, and corners with 8 Sr and 1 Sc. Through its 4 O and 5 F, Sr2 shares faces with 5 Sr and 4 Sc, edges with 4 Sr, and corners with 8 Sr and 1 Sc. Through its 5 O and 1 F, Sc shares faces with 8 Sr, and corners with 2 Sr and 4 Sc (Sc–O–Sc 163°).", "The formation energy is relative to fcc Sr (ferromagnetic in r²SCAN, unlike the real metal; the moments lower that metal by about 8 meV per Sr atom), hcp Sc (ferromagnetic in r²SCAN, unlike the real metal; the moments lower that metal by about 40 meV per Sc atom), O₂ molecules and F₂ molecules.", "No moments survive from a start with parallel spins.", "The band gap is indirect, from M to Γ. The least direct gap lies at Γ."]}, "run_times": {"relaxation_and_ground_state": ["The learned potential PET-MAD, first guess at the structure, which DFT may not use (14 atoms): 11 s on 4 vCPUs (Intel Xeon).", "r²SCAN single point, 2 runs (14 atoms): 12 s (50 k-points, spin-polarised) and 13 s (243 k-points) on 4 vCPUs (AMD EPYC).", "r²SCAN relaxation (14 atoms, 50 k-points, 5 steps): 15 s on 4 vCPUs (AMD EPYC).", "r²SCAN single point with band energies, 2 runs (14 atoms, 50 k-points): 12 s (bands at 9 k-points) and 18 s (bands at 41 k-points) on 4 vCPUs (AMD EPYC).", "Together these used 5.4 vCPU-minutes."]}}